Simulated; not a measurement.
{"formula": "La12MgGe5", "space_group": "Immm", "property": "plasma frequency and Fermi velocity", "method": {"name": "r²SCAN", "program": "The DFT code and BoltzTraP2 26.3.1", "known_error": "In our tests on 28 metals, its plasma frequencies missed the measured ones by 13% in the median and were mostly too high, most of all in the magnets Fe and FeSn, at 1.7 and 2.6 times the measured."}, "notes": ["BoltzTraP2 interpolated the bands from 1166 irreducible k-points. The sums over the Fermi surface are at 300 K, without spin–orbit coupling. The plasma frequency is Drude's, unscreened. All electrons are taken to have one mean free path λ, which isn't calculated. Correlations that make electrons heavier are left out.", "These are the figures of the magnetic order that is given, and can change much with that order."], "caution": "The crystal's structure or ground state is in some doubt; see the notes after the results.", "values": {"plasma_frequency_eV": 1.49, "rms_fermi_velocity_1e5_m_per_s": 1.77, "resistivity_times_mean_free_path_1e-16_ohm_m2": 42.8, "lowest_plasma_frequency_eV": 1.27, "highest_plasma_frequency_eV": 1.68, "resistivity_times_mean_free_path_along_best_axis_1e-16_ohm_m2": 35.5, "resistivity_times_mean_free_path_along_worst_axis_1e-16_ohm_m2": 56.3, "spin_polarisation_of_current_percent": -12}, "structure": {"cell": {"a": 10.102, "b": 10.419, "c": 10.889}, "sites": [["La", "8l", 0, 0.1987, 0.2653], ["La", "8m", 0.2942, 0, 0.1781], ["La", "8n", 0.2332, 0.3237, 0], ["Mg", "2a", 0, 0, 0], ["Ge", "2c", 0.5, 0.5, 0], ["Ge", "4h", 0, 0.3723, 0.5], ["Ge", "4j", 0.5, 0, 0.3838]], "relaxed_in": "r²SCAN", "starting_structure": "a calculated one from the Alexandria database"}, "ground_state": {"method": "r²SCAN", "program": "dft", "energy_above_hull_meV_per_atom": 98, "magnetic_order": "ferromagnetic", "kind_of_order_is_decided_in_this_method": false}, "notes_on_the_results": {"notes": ["The plasma frequency is 1.68 eV along b, 1.51 along c and 1.27 along a, with a root mean square of 1.49.", "The resistivity times λ is 35.5 × 10⁻¹⁶ Ω m² along b, 41.3 along c and 56.3 along a, with a harmonic mean of 42.8.", "The mean plasma frequency is 0.99 eV for the majority spin and 1.12 eV for the minority spin, which add in squares. In these sums the two spins have 0.45 and 0.42 states per eV and atom, with root-mean-square velocities of 1.63 and 1.91 × 10⁵ m/s. With one relaxation time, the current's spin polarisation is 12%, in favour of the minority spin.", "The remaining notes are on the crystal's structure and ground state.", "The magnetic order is undecided, since the lowest states are too close to rank with confidence. DFT often gives a metal weak moments that the real one lacks, so this one's may not be real."]}, "run_times": {"this_property": ["r²SCAN single point with band energies, 10 runs (18 atoms, 192 k-points, spin-polarised): from 2.8 min (bands at 27 k-points) to 8.8 min (bands at 320 k-points) on 16 vCPUs (Intel Xeon), summing to 61 min.", "BoltzTraP2, band interpolation and Boltzmann transport, 5 runs (18 atoms): from 4 s (26 bands, 27 irreducible k-points) to 13 s (28 bands, 1,166 irreducible k-points) on 4 vCPUs (AMD EPYC), summing to 32 s.", "Together these used 16 vCPU-hours."]}}